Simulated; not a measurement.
{"formula": "Sr4GeP4", "space_group": "P-43n", "property": "electric field gradients and quadrupole couplings", "method": {"name": "r²SCAN+rVV10", "program": "dft", "known_error": "In our tests on 74 crystals, 83 quadrupole couplings of various elements lay typically 10% from the measured ones, and within 25% four times in five, though small ones can be far off."}, "notes": ["The gradients are for atoms at rest. Vzz is the tensor's principal value of largest size. A coupling is the size of eQVzz/h, for the isotope's tabulated quadrupole moment Q (Stone, IAEA, INDC(NDS)-0833, 2021). A site's number counts its element's sites in the structure's order.", "The remaining notes are on the crystal's structure and ground state.", "The gap in r²SCAN+rVV10 is typically 20 to 30% too narrow, by our tests."], "values": {"sites": {"Sr1": {"Vzz_1e21_V_per_m2": -0.89, "asymmetry": 0.0, "isotope": "87Sr", "quadrupole_coupling_size_MHz": 6.56, "highest_NQR_line_MHz": 1.09}, "Sr2": {"Vzz_1e21_V_per_m2": -1.0, "asymmetry": 0.57, "isotope": "87Sr", "quadrupole_coupling_size_MHz": 7.4, "highest_NQR_line_MHz": 1.2}, "Ge1": {"Vzz_1e21_V_per_m2": 0.0}, "Ge2": {"Vzz_1e21_V_per_m2": 0.38, "asymmetry": 0.0, "Vzz_axis": "along ⟨100⟩", "isotope": "73Ge", "quadrupole_coupling_size_MHz": 1.8, "highest_NQR_line_MHz": 0.3}, "P1": {"Vzz_1e21_V_per_m2": 8.42, "asymmetry": 0.0}, "P2": {"Vzz_1e21_V_per_m2": 8.91, "asymmetry": 0.06}}}, "structure": {"cell": {"a": 12.484}, "sites": [["Sr", "8e", 0.145, 0.145, 0.145], ["Sr", "24i", 0.096, 0.3553, 0.8674], ["Ge", "2a", 0, 0, 0], ["Ge", "6c", 0.25, 0.5, 0], ["P", "8e", 0.3915, 0.3915, 0.3915], ["P", "24i", 0.1067, 0.3524, 0.6173]], "relaxed_in": "r²SCAN+rVV10", "starting_structure": "a calculated one from the Materials Project"}, "ground_state": {"method": "r²SCAN+rVV10", "program": "dft", "energy_above_hull_meV_per_atom": 0, "magnetic_order": "none"}, "notes_on_the_results": {"notes": ["By Löwdin's projections, Ge2's p orbital along the axis of Vzz holds 0.84 electrons, and the two across it 0.83 each on average. These counts move charge from anions to cations, so they compare only between sites with like neighbours, and to about 0.03 electron. In our tests an imbalance of under 0.2 electron followed the gradient poorly."]}, "run_times": {"this_property": ["r²SCAN+rVV10 single point with electric field gradients (72 atoms, 3×3×3 k-mesh): 53 s on 16 vCPUs (AMD EPYC).", "r²SCAN+rVV10 single point (72 atoms, 3×3×3 k-mesh): 81 s on 16 vCPUs (AMD EPYC).", "Together these used 36 vCPU-minutes."]}}